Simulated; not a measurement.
{"formula": "LaPd3", "space_group": "Pm-3m", "property": "relaxed structure and ground state", "method": {"name": "revPBE+D3", "program": "dft", "in_general": "The crystal is relaxed with density functional theory in a plane-wave PAW code, using revPBE+D3, with spin. That is revPBE, a GGA functional, with the D3(BJ) correction for dispersion forces. DFT starts from a learned potential's guess (PET-MAD or PET-OMat) where that lies near the starting structure, and from the starting structure too where the guess goes far. A few collinear magnetic orders are tried wherever a moment survives, and the relaxation keeps the starting symmetry unless such an order lowers it. All this is at 0 K, for perfectly ordered crystals, without zero-point energy, spin–orbit coupling or a Hubbard U."}, "structure": {"cell": {"a": 4.139}, "sites": [["La", "1a", 0, 0, 0], ["Pd", "3c", 0, 0.5, 0.5]], "relaxed_in": "revPBE+D3", "starting_structure": "a measured one from the Crystallography Open Database", "before_relaxation": {"space_group": "Pm-3m", "cell": {"a": 4.228}, "sites": [["La", "1a", 0, 0, 0], ["Pd", "3c", 0, 0.5, 0.5]]}}, "values": {"volume_Å3_per_atom": 17.72, "density_g_per_cm3": 10.73, "formation_energy_eV_per_atom": -0.79, "band_gap_eV": 0.0, "magnetic_order": "none"}, "measured": ["Measured at an unlisted temperature: a = 4.228 Å (Croft and Levine, Journal of Applied Physics 53, 2122, 1982; COD 1523422). The relaxed volume is 6.2% smaller."], "notes_on_the_results": {"notes": ["Relaxed LaPd₃: space group Pm-3m, 4 atoms in the primitive cell, 17.72 Å³ per atom, 10.73 g/cm³", "Neighbours: La has 12 Pd at 2.93 Å [cuboctahedron]. Pd has 4 La at 2.93 Å and 8 Pd at 2.93 Å [cuboctahedron].", "Formation energy: −0.790 eV per atom, from double hcp La (space group P6_3/mmc) and fcc Pd (space group Fm-3m).", "Magnetism: no moments. No lower state came from starting with parallel spins.", "Band gap (revPBE+D3): none, so it is a metal. The density of states at the Fermi level, averaged over about 0.1 eV, is 0.23 per eV per atom."]}, "run_times": {"this_calculation": ["revPBE+D3 single point, 4 runs (4 atoms): from 4 s (128 k-points, spin-polarised) to 5 s (500 k-points, spin-polarised, light settings) on 4 vCPUs (AMD EPYC), summing to 17 s.", "revPBE+D3 relaxation, 2 runs (4 atoms): 5 s (500 k-points, 5 steps) and 10 s (3,456 k-points, 4 steps) on 4 vCPUs (AMD EPYC).", "revPBE+D3 single point with band energies (4 atoms, 686 k-points, bands at 118 k-points): 5 s on 4 vCPUs (AMD EPYC).", "s-dftd3, D3 dispersion energies at several volumes (4 atoms): 1 s on 4 vCPUs (AMD EPYC).", "Together these used 2.5 vCPU-minutes."]}}